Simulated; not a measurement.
{"reaction": "[TeO₂F₃(OH)]²⁻ + 2 H⁺ + 2 e⁻ ⇌ [TeOF₃(OH)]²⁻ + H₂O", "what": "Reduction of Te(VI) with 3 × fluoride, at a net charge of −2, to Te(IV), with a proton for each electron", "ligand": {"name": "fluoride", "as_a_neutral_molecule": "HF", "SMILES_without_its_movable_protons,_and_with_its_donors_numbered": "[F-:1]"}, "about": "An equilibrium in water at 25 °C and infinite dilution, of the sort that decides what wet etches, cleans and polishes dissolve and keep in solution. A complex here has one central atom, and is given in its lowest form found, with whatever number of bound waters that has. Ions and ligands are crossed to fill series, so many of these species would really precipitate, polymerise or react further, or form too slowly to be seen, and none of that is considered.", "series": ["Reduction of M(VI) with 3 × fluoride, at a net charge of −2, to M(IV), with a proton for each electron", "Reduction of Te(VI) with 3 × L, at a net charge of −2, to Te(IV), with a proton for each electron", "Reduction of Te(VI) with n × fluoride, at a net charge of −2, to Te(IV), with a proton for each electron", "Reduction of Te(VI) with 3 × fluoride, at a net charge of q, to Te(IV), with a proton for each electron"], "method": {"solvent": "There are two models of the water, both inside a continuum. The fuller one gives each solute 12 explicit outer waters, beyond any that are bound to its centre. The other has no outer waters. The continuum has no hydrogen bonds, and hydrates small or highly charged ions too weakly, so without outer waters a reaction that neutralises charge is often too favourable by many powers of ten.", "structures": "The learned potential OrbMol-v2, with a cheap continuum and corrections from DFT, searched the number of bound waters, the donors, the protons' places, the shape and the conformation. The lowest forms were then relaxed in B3LYP-D4 by PySCF, in C-PCM water with SMD's radii, with def2-SVP on H to F, def2-TZVP on heavier atoms (less the main groups' f functions), and diffuse functions on N, chalcogens and halogens. They were ranked by their free energy in ωB97M-V, the main method, less 8 kJ/mol for each bound water, which is our estimate of its gain from outer waters. The lowest was given outer waters, as were any close second and any likely form with one or two more bound waters, which may last only among outer ones. The lowest of those was then taken, by that method and the potential's vibrations, or by DFT's own where those were in doubt. It's used in every method. The model with no outer waters uses the form from which that cluster was begun, which needn't be its own lowest. Except under its clusters, a species is described below as it is with no outer waters.", "outer_waters": "The learned potential searched about 250 arrangements of the outer waters on that form, and B3LYP-D4 relaxed the whole of the likeliest cluster in which the solute keeps its protons and ligands. Its vibrations are from one-sided differences of DFT's forces, less the potential's estimate of their anharmonic error. A solute X has the chemical potential of X(H₂O)₁₂, less that of (H₂O)₁₂ at a twelfth of the liquid's concentration. One minimum so stands for the liquid's many arrangements. Bound waters may come off as it relaxes, which leaves more than 12 outer ones, and those further ones are subtracted at water's own chemical potential. The solute's conformation isn't searched again among the waters, so it may keep an inner hydrogen bond that they would really open. A free ligand, or an ion with only water's ligands, usually has the mean of two or three independent searches. Any CCSD(T) value with outer waters is ωB97M-V's, plus what CCSD(T) changes in the reaction without them, in which each proton is for this counted as H₃O⁺ less H₂O. There is none if a species has another form among the waters.", "free_energies": "All methods share the terms for nuclear motion: a rigid rotor with B3LYP-D4's unscaled harmonic vibrations, from differences of its forces, with Grimme's free-rotor entropy for modes under about 100 cm⁻¹. Small imaginary wavenumbers, which waters' nearly free turns often give, count as real. The terms include the spin's multiplicity and the symmetry number, which for a complex and its clusters is that of its donors on the nearest ideal polyhedron, halved if it's chiral and its ligand isn't. A linear complex has the whole molecule's, if that is larger. Other forms, conformers and orbital degeneracy aren't counted. Solutes are at 1 mol/L, and water is the pure liquid.", "energies": "Final energies are single points by PySCF, in the def2-TZVPD basis with density fitting, in SMD's continuum of water at 25 °C, with SMD18's radii for Br and I and at least 2 Å for each metal. Elements past Kr have def2's scalar-relativistic core potentials, and there is no other relativity, no spin–orbit coupling and no counterpoise correction. The second continuum is C-PCM, with 1.2 times the van der Waals radii (1.32 Å for H, and at least 2.4 Å for metals) and no surface tensions. The values in a vacuum are on the same structures. There most ions with two or more negative charges don't bind their last electrons, which only the basis holds in. CCSD(T) is a composite estimate of its basis limit in a vacuum, with ωB97M-V's solvation energy added: Hartree–Fock in quadruple zeta, MP2's correlation extrapolated from triple and quadruple zeta (both by PySCF), and Psi4's DLPNO-CCSD(T) less its local MP2 in triple zeta, with its normal cut-offs, but for a tight one on pairs and looser ones on triples. The bases are jun-cc-pV(n+d)Z for H, B to F and Al to Cl, cc-pwCVnZ for the d block, and aug-cc-pwCVnZ less its highest diffuse shell for the heavier p block, with core potentials from Cu on. The d block's outer cores and the heavier p block's d shells are correlated, and other cores are frozen. On 14 small reactions of ours, the local approximation was 0.014 eV (0.6% of their mean size) from canonical CCSD(T) on average, and at most 0.04 eV (3%), and bound every complex a little too weakly.", "water": "With outer waters, a water molecule's chemical potential is the step from (H₂O)₁₂ to (H₂O)₁₃, by the means of about 16 searches of each. Without them, it's that of one molecule in the continuum, at 55.34 mol/L.", "electrons": "The electron is at the standard hydrogen electrode, with H₂ gas at 1 bar calculated in the same method.", "properties": "Charges, spins and Wiberg's bond orders are of ωB97M-V's orbitals in SMD, in intrinsic atomic orbitals that are built on the free atoms' Hartree–Fock orbitals. The frontier levels are that calculation's too, where the lowest empty one is often a diffuse state, and the dipole is about the centre of mass.", "tests": "Of 464 species that were searched again with twice the starts, 13 came out over 14 kJ/mol lower with outer waters, which is 2.5 powers of ten in a constant, and 13 as much higher. The largest fall was 25 kJ/mol. Of 925 searches of outer waters on ions that had several, 1 ended over 25 kJ/mol above their middle one, or the lower of two. Such a stray is left out, but wouldn't be noticed in a complex with a ligand, which nearly always has only one. In 189 reactions with no outer waters, ωB97M-V/def2-QZVPPD was 2.9 kJ/mol from the main method on average (4.2% of their free energies' mean size). In 189 reactions with no outer waters, ωB97M-V by Psi4 was 0.9 kJ/mol from the main method on average (1.3% of their free energies' mean size).", "runs": "The runs below include those on rival forms, whose warnings needn't apply to the forms that are used."}, "results": [{"model": "with 12 outer waters", "equation": "[TeO₂F₃(OH)]²⁻ + 2 H⁺ + 2 e⁻ ⇌ [TeOF₃(OH)]²⁻ + H₂O", "known_error": "Against 76 potentials that were measured, or follow from measured constants, ωB97M-V's values with 12 outer waters were 0.20 V off on average (34% of their mean size), with a mean error of +0.12. The other methods' average misses were: PBE0-D3(BJ) 0.19, r²SCAN-D4 0.31, CCSD(T) 0.08 (on 12). Between like-charged cases that differ only in the ion or the ligand, the 104 changes were off by 35% of their measured mean size, and 96% of the 83 of 0.2 V or more had the right sign. Within one oxidation state, the 46 changes were off by 14% of their measured mean size, and 100% of the 35 of 0.2 V or more had the right sign. The check of ωB97M-V, whose marks were 0.3 V, 50% and 85%, was passed. For the 2 with this case's charges, the mean error was −0.12. Too few have this ion or this ligand to give an error for those.", "scatter": "Independent searches of one solute's outer waters scatter by about 6 kJ/mol, which here is a standard deviation of about 0.04 in the value.", "standard potential against the hydrogen electrode, in V": {"ωB97M-V": 1.11, "PBE0-D3(BJ)": 1.13, "r²SCAN-D4": 1.01, "CCSD(T)": 1.03}, "agreement": "The 4 methods agree in sign, and span 0.12, or 11% of ωB97M-V's value. They share the structures and the model of the water, whose errors aren't in that spread."}, {"model": "with no outer waters", "equation": "[TeO₂F₃(OH)]²⁻ + 2 H⁺ + 2 e⁻ ⇌ [TeOF₃(OH)]²⁻ + H₂O", "known_error": "Against 76 potentials that were measured, or follow from measured constants, ωB97M-V's values with no outer waters were 0.47 V off on average (83% of their mean size), with a mean error of +0.43. The other methods' average misses were: PBE0-D3(BJ) 0.36, r²SCAN-D4 0.27, LC-ωPBE-D3(BJ) 0.44, CCSD(T) 0.29 (on 12). Between like-charged cases that differ only in the ion or the ligand, the 104 changes were off by 29% of their measured mean size, and 99% of the 83 of 0.2 V or more had the right sign. Within one oxidation state, the 46 changes were off by 18% of their measured mean size, and 100% of the 35 of 0.2 V or more had the right sign. The check of ωB97M-V, whose marks were 0.3 V, 50% and 85%, was missed. For the 2 with this case's charges, the mean error was −0.19. Too few have this ion or this ligand to give an error for those.", "standard potential against the hydrogen electrode, in V": {"ωB97M-V": 1.03, "PBE0-D3(BJ)": 1.04, "r²SCAN-D4": 0.89, "LC-ωPBE-D3(BJ)": 0.99, "CCSD(T)": 0.95}, "agreement": "The 5 methods agree in sign, and span 0.15, or 15% of ωB97M-V's value. They share the structures and the model of the water, whose errors aren't in that spread.", "in_another_continuum": {"ωB97M-V in C-PCM": 1.04}}], "change_per_unit_of_pH_V": -0.059, "free_energy's_parts_kJ_per_mol, with H₂ as the reductant": {"ωB97M-V energy in a vacuum": -183.2, "ωB97M-V SMD solvation": -28.2, "B3LYP-D4 nuclear motion, with spin and symmetry": 12.9, "total with no outer waters": -198.4, "ωB97M-V change to the model with outer waters": -15.0, "total with 12 outer waters": -213.4}, "species": [{"species": "[TeO₂F₃(OH)]²⁻", "spin": "singlet", "coordination_number": 6, "shape": "octahedral", "opposite_each_other": ["F and F", "F and OH", "O and O"], "bonds_to_the_centre": [{"donor": "F", "B3LYP-D4_lengths_Å": [2.014, 2.015, 2.03], "ωB97M-V_bond_orders": [0.39, 0.39, 0.38]}, {"donor": "O", "B3LYP-D4_lengths_Å": [1.851, 1.855], "ωB97M-V_bond_orders": [0.95, 0.94]}, {"donor": "OH", "B3LYP-D4_lengths_Å": [2.003], "ωB97M-V_bond_orders": [0.55]}], "ωB97M-V_charges_e": {"Te": 2.83, "F, on average": -0.68, "O, on average": -1.13, "OH": -0.54}, "most_positive_proton": {"on": "O", "ωB97M-V_charge_e": 0.402, "B3LYP-D4_bond_length_Å": 0.974}, "ωB97M-V_levels_eV": {"highest filled": -10.196, "lowest empty": 0.081}, "ωB97M-V_dipole_D": 3.4, "ωB97M-V_SMD_solvation_energy_kJ_per_mol": -891.6, "CCSD_T1_diagnostic": 0.0171, "B3LYP-D4_zero_point_energy_kJ_per_mol": 62.9, "symmetry_number": 2, "searched": {"relaxations by the learned potential": 176, "constitutions ranked by DFT": 3, "forms that DFT began to relax": 10}, "B3LYP-D4_harmonic_wavenumbers_cm⁻¹": "144 151 202 217 269 291 294 306 322 343 424 437 447 519 696 746 974 3742", "B3LYP-D4_atoms_Å": "Te 0.000 0.000 0.000; F -0.166 -0.518 -1.940; F -0.344 1.922 -0.558; F 0.138 0.654 1.900; O 1.809 0.314 -0.239; O 0.396 -1.886 0.545; O -1.832 -0.206 0.207; H -0.446 -2.330 0.751", "its_clusters_with_outer_waters": [{"hydrogen_bonds_given_to_the_outer_waters": 1, "hydrogen_bonds_taken_from_them": 7, "ωB97M-V_charge_on_them_e": -0.49, "B3LYP-D4_bonds_to_the_centre_Å": {"F": [1.982, 1.982, 1.994], "O": [1.866, 1.87], "OH": [1.976]}, "ωB97M-V_chemical_potential_less_that_with_no_outer_waters_kJ_per_mol": -17.5}], "the_first_cluster's_B3LYP-D4_atoms_Å": "Te 0.000 0.000 0.000; F 0.067 -1.586 -1.187; F -0.928 0.964 -1.479; F -0.127 1.669 1.062; O 1.610 0.602 -0.727; O 0.976 -0.947 1.433; O -1.688 -0.527 0.609; H 0.329 -1.425 2.012; O 1.381 1.996 -4.792; H 1.508 2.348 -3.872; H 2.087 2.404 -5.316; O 3.358 -1.626 -6.652; H 4.228 -1.218 -6.535; H 2.818 -1.285 -5.893; O -1.194 -2.117 2.737; H -1.418 -1.655 3.559; H -1.572 -1.555 2.013; O 3.750 1.590 0.540; H 2.939 1.188 0.124; H 4.454 0.941 0.389; O 4.038 3.729 -1.181; H 4.039 2.978 -0.538; H 4.793 3.560 -1.764; O 3.164 -1.038 -2.182; H 4.015 -0.576 -2.211; H 2.584 -0.469 -1.609; O -3.503 -1.519 -1.158; H -3.768 -2.368 -0.776; H -2.812 -1.173 -0.539; O -3.554 1.325 1.310; H -4.346 1.017 0.847; H -2.847 0.689 1.038; O 1.618 2.839 -2.220; H 2.484 3.226 -1.950; H 1.547 2.008 -1.679; O 1.804 -0.742 -4.582; H 1.654 0.229 -4.661; H 2.304 -0.853 -3.739; O 2.659 0.682 3.016; H 2.027 0.100 2.544; H 3.140 1.109 2.278; O -0.470 4.440 -1.399; H 0.295 3.889 -1.697; H -0.237 5.343 -1.658"}, {"species": "[TeOF₃(OH)]²⁻", "spin": "singlet", "coordination_number": 5, "shape": "square pyramidal", "opposite_each_other": ["F and F", "F and OH"], "bonds_to_the_centre": [{"donor": "F", "B3LYP-D4_lengths_Å": [2.142, 2.143, 2.222], "ωB97M-V_bond_orders": [0.35, 0.35, 0.29]}, {"donor": "O", "B3LYP-D4_lengths_Å": [1.853], "ωB97M-V_bond_orders": [1.08]}, {"donor": "OH", "B3LYP-D4_lengths_Å": [2.091], "ωB97M-V_bond_orders": [0.55]}], "ωB97M-V_charges_e": {"Te": 2.08, "F, on average": -0.77, "OH": -0.62, "O": -1.17}, "most_positive_proton": {"on": "O", "ωB97M-V_charge_e": 0.376, "B3LYP-D4_bond_length_Å": 0.973}, "ωB97M-V_levels_eV": {"highest filled": -9.259, "lowest empty": 0.89}, "ωB97M-V_dipole_D": 5.52, "ωB97M-V_SMD_solvation_energy_kJ_per_mol": -889.0, "CCSD_T1_diagnostic": 0.0185, "B3LYP-D4_zero_point_energy_kJ_per_mol": 48.7, "symmetry_number": 1, "searched": {"relaxations by the learned potential": 176, "constitutions ranked by DFT": 6, "forms that DFT began to relax": 9}, "B3LYP-D4_harmonic_wavenumbers_cm⁻¹": "96 115 138 175 186 218 268 283 289 301 354 425 740 811 3750", "B3LYP-D4_atoms_Å": "Te 0.000 0.000 0.000; F 1.908 -0.878 -0.416; F -1.906 0.899 0.384; F -0.918 -2.021 0.101; O 0.864 1.901 -0.105; O -0.383 -0.002 -1.813; H 0.821 2.223 -1.022", "its_clusters_with_outer_waters": [{"hydrogen_bonds_given_to_the_outer_waters": 1, "hydrogen_bonds_taken_from_them": 8, "ωB97M-V_charge_on_them_e": -0.54, "B3LYP-D4_bonds_to_the_centre_Å": {"F": [2.059, 2.214, 2.417], "O": [1.867], "OH": [2.005]}, "ωB97M-V_chemical_potential_less_that_with_no_outer_waters_kJ_per_mol": -41.5}], "the_first_cluster's_B3LYP-D4_atoms_Å": "Te 0.000 0.000 0.000; F 1.793 -1.291 0.149; F -1.518 1.366 -0.267; F -1.807 -1.550 0.420; O 1.283 1.482 -0.420; O -0.184 -0.583 -1.764; H 1.636 1.370 -1.334; O -4.083 -4.453 1.382; H -4.917 -4.806 1.038; H -3.504 -4.339 0.585; O 1.530 -3.834 0.990; H 1.682 -2.918 0.664; H 1.078 -4.285 0.242; O -4.059 -1.670 1.839; H -4.185 -2.644 1.782; H -3.243 -1.521 1.303; O 0.093 -4.875 -1.166; H 0.350 -4.198 -1.846; H 0.289 -5.737 -1.562; O 1.908 0.618 -3.075; H 2.567 -0.074 -2.854; H 1.064 0.190 -2.796; O 0.758 -2.842 -2.816; H 0.384 -2.868 -3.710; H 0.376 -2.021 -2.392; O 3.260 -1.717 -2.092; H 2.850 -1.522 -1.220; H 2.555 -2.236 -2.530; O -2.482 -3.840 -0.750; H -1.633 -4.316 -0.882; H -2.213 -2.959 -0.395; O -3.456 -0.690 4.302; H -3.818 0.209 4.314; H -3.708 -1.055 3.413; O -0.643 -0.865 4.146; H -1.612 -0.736 4.240; H -0.573 -1.647 3.550; O -2.580 -0.872 -2.971; H -1.720 -0.736 -2.495; H -2.672 -0.090 -3.533; O -0.726 -3.037 2.404; H -1.158 -2.531 1.679; H 0.101 -3.376 1.989"}], "run_times": ["a search by a learned potential (OrbMol-v2, with a cheap continuum), with single points and forces by B3LYP-D4 in C-PCM water in PySCF, 2 runs (10 to 11 atoms): 92 to 132 s each on 8 vCPUs (AMD EPYC, Intel Xeon).", "relaxation of the likeliest forms by B3LYP-D4 in C-PCM water, in PySCF (11 atoms): 225 s on 8 vCPUs (AMD EPYC).", "a search by a learned potential (OrbMol-v2, with a cheap continuum), with single points by B3LYP-D4 in C-PCM water in PySCF (3 atoms): 18 s on 8 vCPUs (AMD EPYC).", "relaxation of the likeliest forms by B3LYP-D4 in C-PCM water, in PySCF, 2 runs (3 to 10 atoms): 17 to 356 s each on 4 vCPUs (AMD EPYC).", "vibrations by B3LYP-D4 in C-PCM water, in PySCF, 4 runs (2 to 8 atoms): 5 to 150 s each on 4 vCPUs (AMD EPYC).", "def2-TZVPD single points in PySCF, in four functionals in SMD water, and in ωB97M-V also in C-PCM and a vacuum, 7 runs (2 to 10 atoms): 5 to 245 s each on 4 vCPUs (AMD EPYC, Intel Xeon).", "a search of outer waters by a learned potential (OrbMol-v2, with a cheap continuum), 2 runs (43 to 44 atoms): 672 to 744 s each on 32 vCPUs (AMD EPYC).", "relaxation with outer waters by B3LYP-D4 in C-PCM water, in PySCF, 2 runs (43 to 44 atoms): 851 to 985 s each on 16 vCPUs (AMD EPYC, Intel Xeon).", "vibrations with outer waters by B3LYP-D4 in C-PCM water, in PySCF, 2 runs (43 to 44 atoms): 1,691 to 2,569 s each on 32 vCPUs (AMD EPYC, Intel Xeon).", "def2-TZVPD single points in PySCF, in three functionals in SMD water, 2 runs (43 to 44 atoms): 717 to 988 s each on 16 vCPUs (AMD EPYC).", "a search for forms with more bound waters by a learned potential (OrbMol-v2, with a cheap continuum), with single points by B3LYP-D4 in C-PCM water in PySCF (10 atoms): 33 s on 8 vCPUs (AMD EPYC).", "relaxation by B3LYP-D4 in C-PCM water, in PySCF (2 atoms): 17 s on 4 vCPUs (AMD EPYC)."]}